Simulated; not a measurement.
{"formula": "Y6RuZn5", "space_group": "Cmmm", "property": "relaxed structure and formation energy", "method": {"name": "r²SCAN", "program": "dft", "known_error": "On alloys and other crystals with few anions or none in our tests, it missed measured formation enthalpies by 0.05 eV per atom and volumes by 1.5% on average. Its competing phases and elements may have used any of our builds. Put on one zero, their energies agreed within 0.13 meV per atom in nine of ten, but about one magnetic run in fifty ended in another state."}, "notes": ["A learned potential took the relaxation's first steps, and DFT finished it. No distortion of lower symmetry was looked for, except any that an order of spins or orbitals brings, so the crystal may be unstable against one.", "The hull is built from a list of measured and predicted phases of these elements, in the same method. Most of those were relaxed by a learned potential and then loosely by DFT, which in a few left the potential's cell as it was.", "In our tests the cohesive energies of 22 transition metals missed by 0.4 eV per atom on average, and a compound carries its elements' errors in proportion.", "The states at the Fermi level are averaged over about 0.1 eV.", "A label such as Y1 counts that element's sites, in the structure's order.", "The formation energy is relative to hcp Y (ferromagnetic in r²SCAN, unlike the real metal; the moments lower that metal by about 40 meV per Y atom), hcp Ru and hcp Zn.", "Our list of phases has no other structure of this formula, so none was compared."], "structure": {"cell": {"a": 4.984, "b": 14.928, "c": 7.103}, "sites": [["Y", "4k", 0, 0, 0.2404], ["Y", "8n", 0, 0.3384, 0.2441], ["Ru", "2b", 0.5, 0, 0], ["Zn", "2c", 0.5, 0, 0.5], ["Zn", "4i", 0, 0.1707, 0], ["Zn", "4j", 0, 0.1676, 0.5]], "relaxed_in": "r²SCAN", "before_relaxation": {"source": "a calculated one from the Alexandria database", "space_group": "Cmmm", "cell": {"a": 5.013, "b": 14.999, "c": 7.131}, "sites": [["Y", "4k", 0, 0, 0.2398], ["Y", "8n", 0, 0.3388, 0.2446], ["Ru", "2b", 0.5, 0, 0], ["Zn", "2c", 0.5, 0, 0.5], ["Zn", "4i", 0, 0.1724, 0], ["Zn", "4j", 0, 0.1682, 0.5]]}}, "values": {"formation_energy_eV_per_atom": -0.406, "energy_above_hull_meV_per_atom": 0, "cohesive_energy_eV_per_atom": 3.6, "band_gap_eV": 0.0, "states_at_fermi_level_per_eV_per_atom": 0.59, "unenhanced_sommerfeld_coefficient_mJ_per_K2_per_mol_of_atoms": 1.4, "density_g_per_cm3": 6.04, "volume_Å3_per_atom": 22.02, "magnetic_order": "none", "dimensions_of_bonding": 3, "is_polar": false, "nearest_neighbours_Å": {"Y–Ru": 2.97, "Y–Zn": 3.02}, "neighbours": {"Y1": "2 Ru at 3.02 Å, 6 Zn (2 at 3.07, 2 at 3.10 and 2 at 3.11 Å) and 6 Y (1 at 3.41, 4 at 3.47 and 1 at 3.69 Å)", "Y2": "1 Ru at 2.97 Å, 7 Zn at 3.02 to 3.13 Å and 6 Y (3 at 3.47, 2 at 3.63 and 1 at 3.64 Å)", "Ru": "8 Y (4 at 2.97 and 4 at 3.02 Å) [cube]", "Zn1": "8 Y (4 at 3.02 and 4 at 3.10 Å)", "Zn2": "8 Y (4 at 3.04, 2 at 3.05 and 2 at 3.07 Å)", "Zn3": "8 Y (4 at 3.09, 2 at 3.11 and 2 at 3.13 Å)"}, "shortest_distances_of_other_pairs_Å": {"Zn–Zn": 3.44, "Ru–Zn": 3.55}, "lowest_mixture_of_other_formulas": [{"formula": "YZn", "space_group": "Pm-3m", "share_of_atoms": 0.5, "formation_energy_eV_per_atom": -0.385, "structure_is_from": "the Materials Project"}, {"formula": "Y3RuZn2", "space_group": "Cmmm", "share_of_atoms": 0.5, "formation_energy_eV_per_atom": -0.401, "structure_is_by_analogy": true}], "energy_above_that_mixture_meV_per_atom": -13}, "notes_on_the_results": {"notes": ["The relaxed crystal is itself among the listed phases, one from Alexandria.", "No lower state came from starting with parallel or opposed spins."]}, "run_times": {"relaxation_and_ground_state": ["The learned potential PET-MAD, first guess at the structure, which DFT may not use (12 atoms): 13 s on 4 vCPUs (AMD EPYC).", "r²SCAN single point, 9 runs (12 atoms): from 7 s (144 k-points, light settings) to 31 s (144 k-points, spin-polarised, light settings) on 4 vCPUs (AMD EPYC), summing to 3.1 min.", "r²SCAN single point, 3 runs (spin-polarised, light settings): from 10 s (12 atoms, 144 k-points) to 19 s (24 atoms, 72 k-points) on 16 vCPUs (AMD EPYC), summing to 44 s.", "r²SCAN relaxation, 2 runs (12 atoms): 11 s (144 k-points, 5 steps) and 14 s (320 k-points, 4 steps) on 16 vCPUs (AMD EPYC).", "r²SCAN single point with band energies (12 atoms, 162 k-points, bands at 190 k-points): 13 s on 16 vCPUs (AMD EPYC).", "Together these used 35 vCPU-minutes."]}}